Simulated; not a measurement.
{"formula": "TiNbSbO6", "space_group": "P-1", "property": "large polarons", "method": {"name": "r²SCAN, by Fröhlich's model and Feynman's solution of it, from the band masses, the Born charges and the vibrations at Γ", "program": "dft", "known_error": "In our tests on six simple semiconductors and halides, the electrons' coupling lay within 20% of the value that follows from measurements in five (listed by Devreese, arXiv:cond-mat/0004497) and was half of it in CuCl (whose measured phonon we took from memory), and holes, edges of d or f bands and compounds of Pb, Bi or Po weren't tested."}, "notes": ["Spin–orbit coupling is left out. Where an edge is made of the levels of Sb, other than s levels, it can change that carrier's mass severalfold, and the other values change with the mass.", "Masses are in electron masses, at the polar phonons' energy from each band edge, and α is the Fröhlich coupling. The model leaves out short-range forces, which can trap a carrier whatever its α.", "Here k is in the reciprocal vectors of the cell that is given.", "The remaining notes are on the crystal's structure and ground state.", "The gap in r²SCAN is typically 20 to 30% too narrow, by our tests."], "values": {"electron_frohlich_coupling": null, "electron_polaron_binding_meV": null, "electron_polaron_mass_m_e": null, "hole_frohlich_coupling": 2.64, "hole_polaron_binding_meV": 218, "hole_polaron_mass_m_e": 3.1, "mean_longitudinal_polar_phonon_meV": 79}, "structure": {"cell": {"a": 4.847, "b": 5.523, "c": 8.641, "alpha": 91.48, "beta": 106.28, "gamma": 90.81}, "sites": [["Ti", "2i", 0.0691, 0.3227, 0.152], ["Nb", "2i", 0.4107, 0.1816, 0.848], ["Sb", "2i", 0.3011, 0.7439, 0.5014], ["O", "2i", 0.0952, 0.9237, 0.7768], ["O", "2i", 0.1754, 0.4317, 0.7751], ["O", "2i", 0.2211, 0.6531, 0.0603], ["O", "2i", 0.3397, 0.1536, 0.0622], ["O", "2i", 0.3501, 0.4164, 0.3616], ["O", "2i", 0.4852, 0.0853, 0.6358]], "relaxed_in": "r²SCAN", "starting_structure": "a calculated one from the Materials Project"}, "ground_state": {"method": "r²SCAN", "program": "dft", "energy_above_hull_meV_per_atom": 7, "magnetic_order": "none"}, "notes_on_the_results": {"notes": ["ε∞ is 5.88 and ε₀ is 45.8, and 1/ε∞ − 1/ε₀, as a mean over directions, is 0.146. The longitudinal polar modes that screen most lie between 47 and 108 meV.", "Electrons, at the zone-boundary point k = (0, 0, 0.5): the conductivity mass is 3.5, and α uses ⟨√m⟩² = 3.1. Summed over the polar modes, α is 3.41, and with a mean phonon of 79 meV the length √(ħ/2mω) is 4.0 Å. The polaron is bound by 282 meV, and its mass is 8.7. With the band's anisotropy, the coupling adds to the polaron's mass, to first order, as α = 4.15 would in a round band. By direction and band, the masses run from about 1.8 to 10 or more, so one mass stands for them only roughly. So heavy a carrier, with so short a length, may really be a small polaron, which this model doesn't describe. Many carriers would lie further from the edge than the band was followed, so the conductivity mass and the polaron's mass are rough. The band is no ellipsoid, and by a rough estimate its warping could change the polaron's mass by a tenth to a fifth. None of these numbers for the electrons counts as a value, since in r²SCAN another valley at a point near k = (0.25, 0.28, −0.15), or a flat stretch of the band, lies within 0.05 eV of their edge, and the model leaves that out.", "Holes, at the zone-boundary point k = (0, 0, 0.5): the conductivity mass is 1.3, and α uses ⟨√m⟩² = 1.8. Summed over the polar modes, α is 2.64, and with a mean phonon of 80 meV the length √(ħ/2mω) is 5.1 Å. The polaron is bound by 218 meV, and its mass is 3.1. With the band's anisotropy, the coupling adds to the polaron's mass, to first order, as α = 4.00 would in a round band. By direction and band, the masses run from about 0.44 to 7.3 or more, so one mass stands for them only roughly. So heavy a carrier, with so short a length, may really be a small polaron, which this model doesn't describe. The band is no ellipsoid, and by a rough estimate its warping could change the polaron's mass by a tenth to a fifth.", "Each band within 0.12 eV of an edge is calculated out to 0.4 Å⁻¹ from it, and interpolated smoothly between the calculated directions. The conductivity mass is from the carriers' mean squared speed in those bands, by Boltzmann's weights. Their kT is set to two fifths of the phonons' energy, so that a parabolic band's current would be carried at that energy.", "For the coupling and the range of masses, a band is taken as a parabola in each direction, which understates α and the polaron's mass where it flattens further out. Where it doesn't reach the phonons' energy, the parabola is fitted where it comes nearest to that, and is rough. In the coupling, a split-off band counts by its Boltzmann factor at 300 K, or is left out if it's over 0.04 eV away and flat in some direction. A polaron's mass is the conductivity mass times the factor that Feynman's whole solution gives for the ellipsoid that best fits its band."]}, "run_times": {"this_property": ["r²SCAN DFPT Γ-point phonons, permittivity and Born charges with their ground state (18 atoms, 72 k-points, further k-points of its own for the field's response): 6 s on one H100 GPU.", "r²SCAN single point with band energies, 3 runs (18 atoms, 48 k-points): from 4 s (bands at 30 k-points) to 20 s (bands at 189 k-points) on 16 vCPUs, summing to 31 s.", "r²SCAN single point with band energies (18 atoms, 48 k-points, bands at 15 k-points): 18 s on 4 vCPUs (Intel Xeon).", "Together these used 9.5 vCPU-minutes and 6 s of an H100."]}}